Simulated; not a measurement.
{"formula": "Y2IrPdIn4", "space_group": "Amm2", "property": "orbital make-up of the electronic states", "method": {"name": "r²SCAN, with Löwdin's projections of the states", "program": "our DFT code", "known_error": "In our tests on 61 crystals, our DFT code and VASP agreed within 0.05 eV on a centre and 1 point on a share nine times in ten, but another choice of orbitals often changes a share by 10 to 60% of itself, and typically moves a centre by 0.1 eV, or by 0.3 for an early metal's d and 0.7 for a metal's p."}, "notes": ["Our DFT code projects the states on free atoms' orbitals, made orthogonal by Löwdin's method, and our own script averages over energy, so counts and shares are approximate.", "A shell's centre is the mean energy of the middle 80% of its filled states, over all its element's atoms, and its marks are the means around their 10% and 90% points. Its count includes its share of the bonds, so a formally empty shell has one too.", "Energies are from the Fermi level, and states are counted down to −12 eV, or −17 for Y 4d, In 5s and In 5p. A shell may have gaps between its marks, so its centre is a mean and needn't be a level. Weight in a distant band can pull a mark far out, and the centre too.", "Densities of states are of both spins, and are converged to about 5%, except beside narrow peaks and in dips. Those at the Fermi level are averaged over about 0.1 eV, so beside a steep edge they take in its tail.", "The rest of the states lies in shells that aren't named, such as most elements' outer s, or in no orbital, as between the atoms. Most metals' empty p shells aren't projected on, so their neighbours' counts and shares take in part of that weight.", "The d shell of Y is wide enough to take in part of the neighbours' states, so its weight in the filled states and at the Fermi level can be too high.", "These states are calculated without spin–orbit coupling, which would split In 5p and Ir 5d."], "structure": {"cell": {"a": 7.611, "b": 4.411, "c": 10.437}, "sites": [["Y", "2a", 0, 0, 0], ["Y", "2b", 0.5, 0, 0.1442], ["Ir", "2a", 0, 0, 0.2872], ["Pd", "2b", 0.5, 0, 0.8601], ["In", "4c", 0.1995, 0, 0.7136], ["In", "4c", 0.2997, 0, 0.433]], "relaxed_in": "r²SCAN", "starting_structure": "a calculated one from the Open Quantum Materials Database"}, "values": {"filled_shells": {"Y 4d": {"electrons_per_atom": 2.0, "centre_eV": -2.35, "lower_mark_eV": -6.2, "upper_mark_eV": -0.3}, "Ir 5d": {"electrons_per_atom": 8.1, "centre_eV": -2.36, "lower_mark_eV": -3.9, "upper_mark_eV": -1.0}, "Pd 4d": {"electrons_per_atom": 9.3, "centre_eV": -3.43, "lower_mark_eV": -4.5, "upper_mark_eV": -2.3}, "In 5s": {"electrons_per_atom": 1.1, "centre_eV": -6.08, "lower_mark_eV": -8.4, "upper_mark_eV": -2.0}, "In 5p": {"electrons_per_atom": 2.2, "centre_eV": -2.91, "lower_mark_eV": -6.7, "upper_mark_eV": -0.5}}, "states_at_the_fermi_level_per_eV_per_atom": 0.52, "mean_states_per_eV_per_atom_in_ranges_from_the_fermi_level": {"−1.5 to 0 eV": 0.56, "−0.3 to 0 eV": 0.58, "0 to 0.3 eV": 0.46, "0 to 1.5 eV": 0.37}, "shares_at_the_fermi_level_percent": {"Y 4d": 38, "In 5p": 37, "Ir 5d": 10, "In 5s": 4, "Pd 4d": 4, "the rest": 7}, "states_at_the_fermi_level_per_eV_per_atom_of_its_element": {"Y 4d": 0.79, "Ir 5d": 0.4, "Pd 4d": 0.15, "In 5s": 0.042, "In 5p": 0.39}}, "ground_state": {"method": "r²SCAN", "program": "our DFT code", "energy_above_hull_meV_per_atom": 7, "magnetic_order": "none"}, "notes_on_the_results": {"notes": ["Within 1.5 eV of the Fermi level the density of states, per eV and atom and averaged over about 0.1 eV, is highest (0.65) at the lower end of that range. Within 1.5 eV of the Fermi level it is lowest (0.29) at +0.80 eV."]}, "run_times": {"this_property": ["Our DFT code, r²SCAN single point with density of states (8 atoms, 405 k-points, 2,304-point k-mesh for the density of states): 50 s on 16 vCPUs (AMD EPYC)."]}}